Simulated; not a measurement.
{"formula": "MgTi2O4", "space_group": "P2_1", "property": "relaxed structure and formation energy", "method": {"name": "r²SCAN+U (U = 1.4 eV on Ti)", "program": "dft", "known_error": "On oxides and halides with a U in our tests, it missed measured formation enthalpies by 0.03 eV per atom and volumes by 1% on average. Its competing phases and elements may have used any of our builds. Put on one zero, their energies agreed within 0.13 meV per atom in nine of ten, but about one magnetic run in fifty ended in another state."}, "notes": ["A learned potential took the relaxation's first steps, and DFT finished it. No distortion of lower symmetry was looked for, except any that an order of spins or orbitals brings, so the crystal may be unstable against one.", "The hull is built from a list of measured and predicted phases of these elements, in the same method. Most of those were relaxed by a learned potential and then loosely by DFT, which in a few left the potential's cell as it was.", "The energies of the metals with a U, and of O₂, F₂ and Cl₂, each have a shift that is fitted to measured formation enthalpies.", "A label such as Ti1 counts that element's sites, in the structure's order.", "The formation energy is relative to hcp Mg, Ti's fitted energy and O₂'s fitted energy.", "Its gap is called direct or indirect in the zone of the magnetic cell, which is twice as large as the crystal's primitive cell and folds its bands.", "In our tests on six oxides and oxyhalides of Ti or V with one d electron, the gap in r²SCAN with a U was 0.1 to 0.7 eV too narrow in three, but about 0.8 too wide in the three whose measured gaps are only 0.1 to 0.2 eV.", "r²SCAN+U can choose the wrong magnetic order, or give one to a crystal that really has none.", "A U can give moments to a compound with one d electron that really has none, as it does the metal SrVO₃, and VO₂, whose ions really pair.", "With a U, an order of the d orbitals can distort a crystal far more than it really does."], "caution": "Some of these results are doubtful; see the notes after them.", "values": {"formation_energy_eV_per_atom": -3.071, "energy_above_hull_meV_per_atom": 59, "band_gap_eV": 1.26, "gap_is_direct": false, "least_direct_gap_eV": 1.35, "density_g_per_cm3": 3.98, "volume_Å3_per_atom": 10.96, "magnetic_order": "antiferromagnetic", "kind_of_order_is_decided_in_this_method": true, "net_moment_μB_per_formula_unit": 0.0, "dimensions_of_bonding": 3, "is_polar": true, "nearest_neighbours_Å": {"Ti–O": 1.91, "Mg–O": 2.04}, "neighbours": {"Mg": "6 O at 2.04 to 2.16 Å [MgO₆ octahedron, angles 81 to 102°]", "Ti1 and Ti2": "6 O at 1.91 to 2.23 Å [TiO₆ octahedron, uneven bonds, angles 80 to 112°]", "O1 and O2": "3 Ti at 1.91 to 2.13 Å and 1 Mg at 2.04 to 2.07 Å", "O3 and O4": "3 Ti at 1.98 to 2.23 Å and 2 Mg at 2.12 to 2.16 Å"}, "shortest_distances_of_other_pairs_Å": {"Mg–Ti": 2.75, "Mg–Mg": 3.0, "Ti–Ti": 3.0}, "lowest_mixture_of_other_formulas": [{"formula": "Ti2O3", "space_group": "Immm", "share_of_atoms": 0.714, "formation_energy_eV_per_atom": -3.146, "structure_is_from": "OQMD"}, {"formula": "MgO", "space_group": "Fm-3m", "share_of_atoms": 0.286, "formation_energy_eV_per_atom": -3.047, "structure_is_from": "the Materials Project"}], "energy_above_that_mixture_meV_per_atom": 46}, "measured": ["Measured on MgTi2O4 (spinel, Fd-3m): density 4.05 g/cm³ (pycnometry)."], "structure": {"cell": {"a": 3.002, "b": 9.738, "c": 5.249, "beta": 90.15}, "sites": [["Mg", "2a", 0.0078, 0, 0.1989], ["Ti", "2a", 0.0049, 0.782, 0.8102], ["Ti", "2a", 0.4918, 0.2209, 0.6878], ["O", "2a", 0.0048, 0.1417, 0.9055], ["O", "2a", 0.0138, 0.8488, 0.4681], ["O", "2a", 0.4927, 0.3769, 0.9737], ["O", "2a", 0.4943, 0.6379, 0.656]], "relaxed_in": "r²SCAN+U (U = 1.4 eV on Ti)", "before_relaxation": {"source": "a calculated one from the Materials Project", "space_group": "Pmmn", "origin_choice": 2, "cell": {"a": 5.805, "b": 10.527, "c": 5.02}, "sites": [["Mg", "2a", 0.25, 0.25, 0.1649], ["Mg", "2b", 0.25, 0.75, 0.473], ["Ti", "4c", 0, 0, 0], ["Ti", "4e", 0.25, 0.0132, 0.5338], ["O", "4e", 0.25, 0.1183, 0.8633], ["O", "4e", 0.25, 0.5986, 0.1881], ["O", "8g", 0.0013, 0.6172, 0.6603]]}}, "notes_on_the_results": {"notes": ["The crystal's relaxation began in space group Pmmn with 28 atoms in the primitive cell, and didn't keep that symmetry.", "Through its 6 O, Mg shares a face with 1 Ti, edges with 2 Mg and 3 Ti, and corners with 9 Ti. Through its 6 O, Ti1 shares a face with 1 Mg, edges with 1 Mg and 6 Ti, and corners with 5 Mg. Through its 6 O, Ti2 shares edges with 2 Mg and 6 Ti, and corners with 4 Mg.", "The crystal lies 59 meV per atom above another structure of this formula, one from the Materials Project in space group P4_1. That structure has a formation energy of −3.130 eV per atom and 11.2 Å³ per atom, and is listed with 28 atoms in its primitive cell. On its own mesh of k-points, that structure's gap is 1.3 eV in r²SCAN+U (a full calculation may find another magnetic order, and a gap that differs by about 1 eV).", "Occupations of the d shells' natural orbitals, out of 1 for each spin, with U = 1.4 eV on Ti: Ti2, majority 0.95, 0.23, 0.21, 0.12, 0.11 and minority 0.21, 0.20, 0.12, 0.11, 0.08; Ti1, majority 0.96, 0.25, 0.18, 0.13 × 2 and minority 0.23, 0.18, 0.13, 0.11, 0.09.", "The electrons with a U may settle in several states, and this is the lowest that a search found in this cell. The orbitals with a U have less symmetry than the starting structure, and the atoms were free to follow."]}, "run_times": {"relaxation_and_ground_state": ["The learned potential PET-MAD, first guess at the structure, which DFT may not use (28 atoms): 18 s on 4 vCPUs (AMD EPYC).", "r²SCAN+U single point, 41 runs (28 atoms): from 10 s (48 k-points, light settings) to 1.9 min (48 k-points, spin-polarised, light settings) on 4 vCPUs, summing to 22 min.", "r²SCAN+U single point, 105 runs (spin-polarised): from 6 s (28 atoms, 64 k-points, light settings) to 3.4 min (28 atoms, 48 k-points, light settings) on 16 vCPUs, summing to 47 min.", "r²SCAN+U search for the lowest filling of the orbitals, 3 runs (spin-polarised, light settings): from 77 s (56 atoms, 4 k-points) to 6.9 min (28 atoms, 8 k-points) on 4 vCPUs (AMD EPYC), summing to 14 min.", "r²SCAN+U relaxation, 23 runs (spin-polarised): from 29 s (28 atoms, 36 k-points, 7 steps) to 2.7 min (28 atoms, 72 k-points, 17 steps) on 16 vCPUs (AMD EPYC), summing to 29 min.", "r²SCAN+U single point, 2 runs (28 atoms, 120 k-points, spin-polarised): 1.9 to 2.4 min each on 16 vCPUs (AMD EPYC).", "r²SCAN+U single point with band energies, 3 runs (28 atoms, 144 k-points, spin-polarised): from 32 s (bands at 9 k-points) to 66 s (bands at 88 k-points) on 16 vCPUs (AMD EPYC), summing to 2.4 min.", "Together these used 24 vCPU-hours."]}}